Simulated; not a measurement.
{"material": "amorphous Ga₀.₆Al₀.₄O₁.₅ on monolayer MoS₂", "family": "amorphous insulators on monolayer channels", "design": {"channel": "MoS2", "host": "Ga", "guest": "Al", "share": 0.4, "nitrogen": 0}, "what": "one periodic stack of amorphous Ga₀.₆Al₀.₄O₁.₅ and monolayer MoS₂, with two interfaces", "formula": "Al22Ga32Mo12H8O85S24", "method": "A stack is periodic, with one perfect trigonal prismatic sheet of 12 formula units between the two faces of a film of the insulator. The film was melted and quenched alone by the learned potential PET-MAD, with every mass set to 25 u, and four hydrogens on each face, which extra anions balance (two H₂O in an oxide). Restraints kept it within 21 Å, the anions apart, and each hydrogen on an anion near its face. That potential, with D3's dispersion, laid the sheet on the film and set the stack's height. Then r²SCAN+rVV10 relaxed its atoms for up to about eight steps at Γ, and r²SCAN at one other k-point lined up the sheet and the film's middle by the potentials at their atoms. The insulator's edges are medians over 6 cells of the glass alone, which PET-MAD quenched and r²SCAN relaxed. They are from PBE0 with 1/ε∞ of exact exchange, in one snapshot of PET-MAD's zero-point and 300 K vibrations. The sheet is cut from the 2H crystal, as r²SCAN+rVV10 relaxes that. Its edges are the free sheet's in HSE06, each moved as spin–orbit coupling moves r²SCAN's. The code is our DFT code, but for the crystal, the spin–orbit shifts and the glass's ε∞, which are VASP's.", "check_against_measurements": {"summary": "This method failed its check, against 20 barriers for holes by photoemission on MoS₂ and WS₂ of one or more layers. A change of insulator was 1.31 eV off (root mean square), where 0.5 was allowed and predicting no change gives 1.28. The values were 1.0 eV off, and the worst, one each of TiO₂ and ZnO, 2.5 eV. Three changes of channel on silica were 0.95 eV off, against 0.57. Six conduction edges by internal photoemission were from 0.4 eV too low to 1.4 eV too high. These figures are from before hydrogen was tethered to the anions in the melt. The channel's gap, which the barrier for electrons subtracts, is unchecked, as are the density, the permittivity and the bonds.", "properties": {}}, "caveats": ["The barriers rest on the dipoles of the film's faces, which the potential and the assumed amount of hydrogen set, and the standard errors leave that out. The potential feels no long-range field, and nothing keeps a film unpolarised. So a stack's barriers are for the film's middle, between faces whose own can differ by 2 eV. An insulator that is grown on a sheet may meet it quite differently, and its screening of the sheet's gap isn't included.", "A stack has a gap if r²SCAN gives it over 0.3 eV at its one k-point. The others are averaged in, and the mean is unsound if they are the majority.", "By our own rule, a cell is partly crystallised if its cations' strongest Bragg peak is over half a perfect crystal's. Glassy ones have 0.15 to 0.4 of it, and some lie between.", "The hybrid's gaps of these glasses can miss those of real films by about 2 eV either way. Silica's is 9.9 eV against a measured 8.9 (Afanas'ev and Stesmans, 2000).", "The quick quench leaves defects in some films, such as molecules of water, or silicon with under four anions."], "this_stack": {"electron_barrier_ev": 0.208, "hole_barrier_ev": 3.087, "r2scan_gap_at_one_k_point_ev": 1.801}, "mean_of_all_stacks": {"electron_barrier_ev": 0.703, "hole_barrier_ev": 2.592, "percent_with_a_gap": 100.0}, "partly_crystallised": false, "strongest_bragg_peak_of_the_cations": 0.235, "closest_pair_across_without_hydrogen": {"atoms": "S–O", "angstrom": 3.03}, "hydrogens_on_no_anion": 0, "oxygens_with_two_or_more_hydrogens": 1, "quench_ps": 15.0, "structure_from_learned_potential": {"lattice_angstrom": [[11.0, 0.0, 0.0], [-5.5, 9.526, 0.0], [0.0, 0.0, 26.648]], "sites_fractional": [["Mo", 0.1517, 0.6698, 0.0582], ["S", 0.8181, 0.3361, 0.0002], ["S", 0.8178, 0.337, 0.1168], ["Mo", 0.3185, 0.0037, 0.058], ["S", 0.9844, 0.6699, 0.0002], ["S", 0.9832, 0.6695, 0.1163], ["Mo", 0.1512, 0.1698, 0.0584], ["S", 0.8163, 0.8372, 0.001], ["S", 0.8174, 0.8365, 0.1172], ["Mo", 0.3174, 0.5029, 0.0583], ["S", 0.9844, 0.1696, 0.0003], ["S", 0.9853, 0.1706, 0.1171], ["Mo", 0.4847, 0.8366, 0.0579], ["S", 0.1508, 0.5025, 0.0001], ["S", 0.1513, 0.5032, 0.1166], ["Mo", 0.4844, 0.3363, 0.0582], ["S", 0.1507, 0.0032, 0.0], ["S", 0.1518, 0.0035, 0.1166], ["Mo", 0.6498, 0.6696, 0.0586], ["S", 0.3173, 0.336, 0.0], ["S", 0.3181, 0.3367, 0.1166], ["Mo", 0.8176, 0.0039, 0.059], ["S", 0.4838, 0.6693, 1.0], ["S", 0.4833, 0.6702, 0.1166], ["Mo", 0.6515, 0.1701, 0.0585], ["S", 0.3181, 0.8367, 0.9995], ["S", 0.3198, 0.8381, 0.1159], ["Mo", 0.8171, 0.5024, 0.0583], ["S", 0.4856, 0.1701, 0.9998], ["S", 0.4848, 0.1704, 0.1167], ["Mo", 0.9842, 0.8369, 0.0585], ["S", 0.6512, 0.5038, 0.9999], ["S", 0.6506, 0.5034, 0.1166], ["Mo", 0.9845, 0.3362, 0.0586], ["S", 0.6519, 0.0041, 0.0002], ["S", 0.65, 0.0033, 0.1169], ["O", 0.4549, 0.8128, 0.8211], ["Al", 0.5291, 0.4925, 0.4305], ["Al", 0.1401, 0.9654, 0.3848], ["O", 0.0744, 0.1362, 0.5363], ["O", 0.3095, 0.7253, 0.5583], ["O", 0.2577, 0.9854, 0.5443], ["O", 0.3775, 0.5568, 0.6922], ["Ga", 0.541, 0.4119, 0.2717], ["Ga", 0.8517, 0.7126, 0.3369], ["Ga", 0.6825, 0.4298, 0.5651], ["Ga", 0.2108, 0.1124, 0.5731], ["O", 0.9419, 0.2756, 0.4561], ["Ga", 0.3986, 0.4237, 0.6464], ["O", 0.1584, 0.8439, 0.8077], ["O", 0.0924, 0.0243, 0.6319], ["O", 0.6089, 0.5418, 0.5591], ["Ga", 0.0503, 0.8444, 0.6506], ["Ga", 0.9888, 0.7097, 0.7765], ["Ga", 0.9774, 0.2255, 0.5624], ["O", 0.3526, 0.5386, 0.4978], ["O", 0.3585, 0.2911, 0.5829], ["O", 0.3802, 0.5226, 0.593], ["O", 0.6686, 0.6577, 0.4416], ["O", 0.6415, 0.2905, 0.5179], ["Ga", 0.6374, 0.1562, 0.5712], ["Ga", 0.7133, 0.7293, 0.5854], ["O", 0.1638, 0.7328, 0.208], ["O", 0.237, 0.7198, 0.7354], ["Al", 0.2605, 0.9309, 0.4718], ["Ga", 0.1383, 0.4075, 0.4694], ["O", 0.9368, 0.6259, 0.3767], ["Ga", 0.2319, 0.5434, 0.5794], ["O", 0.425, 0.0809, 0.4577], ["O", 0.8783, 0.5206, 0.5598], ["O", 0.9154, 0.2406, 0.2632], ["O", 0.6762, 0.4305, 0.2255], ["Ga", 0.7804, 0.4425, 0.3855], ["Al", 0.8142, 0.3113, 0.4849], ["O", 0.1679, 0.5571, 0.4269], ["Ga", 0.1275, 0.2257, 0.3658], ["Al", 0.0408, 0.4338, 0.8011], ["O", 0.4928, 0.5466, 0.2759], ["O", 0.6267, 0.2908, 0.6138], ["O", 0.2256, 0.8542, 0.2998], ["O", 0.4196, 0.2302, 0.2805], ["O", 0.2056, 0.3798, 0.8773], ["O", 0.1081, 0.7497, 0.4877], ["Al", 0.751, 0.4002, 0.7689], ["O", 0.486, 0.0175, 0.365], ["Al", 0.3547, 0.8845, 0.7047], ["O", 0.0927, 0.4112, 0.5386], ["O", 0.2467, 0.2807, 0.6808], ["O", 0.5453, 0.4753, 0.8239], ["O", 0.1694, 0.5864, 0.8357], ["O", 0.9468, 0.8452, 0.9059], ["O", 0.9319, 0.7166, 0.2724], ["O", 0.4855, 0.8493, 0.6826], ["Ga", 0.9737, 0.7096, 0.5344], ["Ga", 0.8962, 0.0937, 0.7912], ["Al", 0.4611, 0.2926, 0.8227], ["O", 0.0343, 0.0223, 0.8206], ["O", 0.1392, 0.3898, 0.3381], ["Al", 0.8253, 0.1848, 0.4015], ["O", 0.0129, 0.1309, 0.7311], ["O", 0.5045, 0.9733, 0.5842], ["O", 0.4255, 0.012, 0.7501], ["O", 0.6234, 0.7936, 0.5311], ["O", 0.7142, 0.1245, 0.6397], ["Al", 0.8965, 0.871, 0.8483], ["O", 0.6099, 0.2682, 0.8049], ["O", 0.2627, 0.9045, 0.6545], ["O", 0.3041, 0.231, 0.7821], ["Ga", 0.5566, 0.7051, 0.6885], ["O", 0.3627, 0.1414, 0.86], ["Ga", 0.8198, 0.9376, 0.3819], ["Al", 0.6177, 0.8658, 0.7967], ["O", 0.6228, 0.7325, 0.7563], ["O", 0.6947, 0.9976, 0.4053], ["Ga", 0.0467, 0.636, 0.4302], ["O", 0.08, 0.7471, 0.5955], ["O", 0.2062, 0.844, 0.4005], ["O", 0.8457, 0.722, 0.6314], ["O", 0.6016, 0.3837, 0.4112], ["O", 0.9631, 0.8855, 0.3668], ["O", 0.8446, 0.474, 0.6643], ["O", 0.3751, 0.7054, 0.3394], ["O", 0.8503, 0.3271, 0.3594], ["Al", 0.4231, 0.4451, 0.5375], ["O", 0.7125, 0.7751, 0.3414], ["Ga", 0.0603, 0.0959, 0.4684], ["Ga", 0.5262, 0.653, 0.3297], ["O", 0.1691, 0.2723, 0.4369], ["O", 0.4265, 0.5212, 0.3847], ["Al", 0.5327, 0.2602, 0.4616], ["O", 0.6973, 0.0373, 0.7701], ["Al", 0.5973, 0.1231, 0.7666], ["Al", 0.6008, 0.9442, 0.6336], ["Ga", 0.2114, 0.049, 0.8214], ["Al", 0.5443, 0.0169, 0.4261], ["O", 0.8612, 0.7858, 0.535], ["O", 0.1341, 0.5403, 0.6393], ["Ga", 0.3423, 0.8539, 0.3533], ["Ga", 0.9855, 0.5605, 0.6186], ["O", 0.8427, 0.7173, 0.8108], ["O", 0.9546, 0.2626, 0.8213], ["O", 0.715, 0.2644, 0.7257], ["Ga", 0.4408, 0.739, 0.507], ["Ga", 0.8222, 0.5158, 0.2654], ["O", 0.8788, 0.9633, 0.4527], ["Al", 0.0881, 0.7088, 0.2658], ["O", 0.875, 0.4799, 0.4563], ["Ga", 0.2824, 0.7714, 0.8053], ["O", 0.7195, 0.5067, 0.3244], ["O", 0.1426, 0.4234, 0.7506], ["Ga", 0.1981, 0.2853, 0.7481], ["O", 0.7736, 0.9225, 0.8323], ["Ga", 0.2198, 0.5636, 0.7027], ["O", 0.9977, 0.5235, 0.2812], ["O", 0.8088, 0.2082, 0.5412], ["O", 0.934, 0.1308, 0.3659], ["O", 0.9987, 0.2258, 0.6281], ["Ga", 0.2699, 0.5421, 0.3745], ["Al", 0.7784, 0.5974, 0.681], ["O", 0.9678, 0.7368, 0.7093], ["Al", 0.0673, 0.1514, 0.666], ["Al", 0.6642, 0.6101, 0.7875], ["Ga", 0.3, 0.8761, 0.5871], ["O", 0.4279, 0.8601, 0.4643], ["Al", 0.734, 0.2828, 0.6619], ["O", 0.5928, 0.5494, 0.6645], ["O", 0.4541, 0.3683, 0.4824], ["O", 0.2146, 0.1284, 0.3548], ["Al", 0.975, 0.3641, 0.3099], ["Ga", 0.752, 0.8008, 0.4834], ["O", 0.9327, 0.5087, 0.7846], ["O", 0.1503, 0.0017, 0.4511], ["O", 0.6848, 0.2006, 0.4392], ["O", 0.6637, 0.8232, 0.6339], ["O", 0.7177, 0.5261, 0.7426], ["H", 0.3554, 0.2086, 0.3086], ["H", 0.9401, 0.2689, 0.229], ["H", 0.2803, 0.937, 0.2794], ["H", 0.1574, 0.6542, 0.1902], ["H", 0.2256, 0.5602, 0.8566], ["H", 0.9153, 0.7518, 0.9176], ["H", 0.2434, 0.3561, 0.9059], ["H", 0.11, 0.3033, 0.8729]]}, "structure_after_r2scan": {"lattice_angstrom": [[11.0, 0.0, 0.0], [-5.5, 9.526, 0.0], [0.0, 0.0, 26.648]], "sites_fractional": [["Mo", 0.1513, 0.6949, 0.0536], ["S", 0.8169, 0.3608, 0.9951], ["S", 0.8172, 0.3608, 0.1125], ["Mo", 0.3176, 0.0283, 0.0534], ["S", 0.9834, 0.6934, 0.9958], ["S", 0.9834, 0.6943, 0.1121], ["Mo", 0.1507, 0.1942, 0.0536], ["S", 0.8163, 0.861, 0.9955], ["S", 0.8169, 0.8609, 0.1125], ["Mo", 0.3176, 0.5277, 0.0533], ["S", 0.9838, 0.1941, 0.9949], ["S", 0.9839, 0.1944, 0.1122], ["Mo", 0.484, 0.8611, 0.0531], ["S", 0.1506, 0.5278, 0.9949], ["S", 0.1509, 0.5275, 0.1118], ["Mo", 0.4845, 0.361, 0.0536], ["S", 0.1508, 0.028, 0.9951], ["S", 0.151, 0.0279, 0.1124], ["Mo", 0.6503, 0.694, 0.0537], ["S", 0.3177, 0.3607, 0.9949], ["S", 0.3177, 0.3611, 0.1121], ["Mo", 0.8169, 0.0276, 0.0537], ["S", 0.4842, 0.6941, 0.9947], ["S", 0.4835, 0.6945, 0.1121], ["Mo", 0.6505, 0.1943, 0.0537], ["S", 0.3172, 0.8615, 0.9946], ["S", 0.3187, 0.8622, 0.1116], ["Mo", 0.8164, 0.527, 0.0539], ["S", 0.4845, 0.1946, 0.9949], ["S", 0.4841, 0.1946, 0.1124], ["Mo", 0.9839, 0.8616, 0.0537], ["S", 0.6509, 0.5278, 0.995], ["S", 0.6502, 0.5275, 0.1125], ["Mo", 0.9836, 0.3609, 0.0535], ["S", 0.6509, 0.0282, 0.9948], ["S", 0.6498, 0.0271, 0.1122], ["O", 0.4524, 0.8084, 0.822], ["Al", 0.5284, 0.4792, 0.4321], ["Al", 0.1421, 0.9654, 0.3845], ["O", 0.0679, 0.1299, 0.5366], ["O", 0.3091, 0.7209, 0.5568], ["O", 0.2469, 0.9773, 0.5457], ["O", 0.3763, 0.5505, 0.6944], ["Ga", 0.5432, 0.4069, 0.2734], ["Ga", 0.8535, 0.7079, 0.3376], ["Ga", 0.6817, 0.4217, 0.566], ["Ga", 0.2021, 0.1053, 0.5743], ["O", 0.9417, 0.2664, 0.4583], ["Ga", 0.3965, 0.4174, 0.6483], ["O", 0.1555, 0.8399, 0.8076], ["O", 0.0869, 0.0173, 0.6334], ["O", 0.607, 0.5324, 0.5609], ["Ga", 0.0469, 0.837, 0.6516], ["Ga", 0.9856, 0.7021, 0.7779], ["Ga", 0.9767, 0.2223, 0.5641], ["O", 0.3507, 0.5281, 0.5004], ["O", 0.3516, 0.2824, 0.5842], ["O", 0.3817, 0.5178, 0.5949], ["O", 0.6711, 0.6411, 0.4449], ["O", 0.6407, 0.2818, 0.5192], ["Ga", 0.635, 0.1489, 0.5724], ["Ga", 0.7113, 0.7212, 0.5865], ["O", 0.1615, 0.7259, 0.2076], ["O", 0.2343, 0.7137, 0.7367], ["Al", 0.2456, 0.9325, 0.4741], ["Ga", 0.1383, 0.4042, 0.4713], ["O", 0.9349, 0.6208, 0.3789], ["Ga", 0.2351, 0.5404, 0.5799], ["O", 0.4232, 0.0614, 0.4639], ["O", 0.8775, 0.5115, 0.5611], ["O", 0.9261, 0.23, 0.2687], ["O", 0.6768, 0.4274, 0.2263], ["Ga", 0.7791, 0.4361, 0.3861], ["Al", 0.8134, 0.3033, 0.4864], ["O", 0.1679, 0.5546, 0.4296], ["Ga", 0.1374, 0.2294, 0.3666], ["Al", 0.0404, 0.4285, 0.8034], ["O", 0.4918, 0.5392, 0.2786], ["O", 0.6271, 0.2841, 0.6153], ["O", 0.2276, 0.8457, 0.3008], ["O", 0.4254, 0.2249, 0.2821], ["O", 0.2103, 0.3701, 0.871], ["O", 0.1044, 0.7482, 0.4888], ["Al", 0.7499, 0.3923, 0.7706], ["O", 0.4823, 0.016, 0.3677], ["Al", 0.3516, 0.8775, 0.7053], ["O", 0.0914, 0.4083, 0.5403], ["O", 0.2448, 0.2745, 0.6827], ["O", 0.5421, 0.4659, 0.8249], ["O", 0.1671, 0.5845, 0.8371], ["O", 0.9777, 0.8592, 0.9017], ["O", 0.9337, 0.7109, 0.2737], ["O", 0.4814, 0.8411, 0.6832], ["Ga", 0.97, 0.6999, 0.5363], ["Ga", 0.8944, 0.0882, 0.793], ["Al", 0.4581, 0.2829, 0.8236], ["O", 0.029, 0.0186, 0.819], ["O", 0.1448, 0.3924, 0.3404], ["Al", 0.8294, 0.1815, 0.4018], ["O", 0.0102, 0.128, 0.7321], ["O", 0.5005, 0.9669, 0.5857], ["O", 0.4237, 0.0041, 0.7512], ["O", 0.6248, 0.7839, 0.5332], ["O", 0.7128, 0.116, 0.6409], ["Al", 0.8963, 0.8663, 0.8488], ["O", 0.6077, 0.2595, 0.8061], ["O", 0.2598, 0.8981, 0.6552], ["O", 0.3016, 0.221, 0.7826], ["Ga", 0.5553, 0.6979, 0.69], ["O", 0.3578, 0.1339, 0.8617], ["Ga", 0.824, 0.935, 0.3807], ["Al", 0.6159, 0.8587, 0.7986], ["O", 0.6206, 0.7251, 0.7581], ["O", 0.7001, 0.9979, 0.3997], ["Ga", 0.0451, 0.6315, 0.432], ["O", 0.0777, 0.7387, 0.5969], ["O", 0.204, 0.8427, 0.4026], ["O", 0.8433, 0.7136, 0.6324], ["O", 0.5989, 0.3692, 0.4123], ["O", 0.9666, 0.8836, 0.3657], ["O", 0.8453, 0.4665, 0.6656], ["O", 0.3786, 0.703, 0.3421], ["O", 0.8546, 0.3247, 0.361], ["Al", 0.4216, 0.4347, 0.539], ["O", 0.7132, 0.7671, 0.3435], ["Ga", 0.0506, 0.0962, 0.4677], ["Ga", 0.5264, 0.6474, 0.3319], ["O", 0.1727, 0.2731, 0.4384], ["O", 0.4277, 0.5155, 0.3876], ["Al", 0.531, 0.2442, 0.4627], ["O", 0.6958, 0.0294, 0.7715], ["Al", 0.5958, 0.1151, 0.7679], ["Al", 0.598, 0.9357, 0.6347], ["Ga", 0.205, 0.0418, 0.8235], ["Al", 0.5489, 0.0045, 0.426], ["O", 0.8611, 0.7794, 0.5365], ["O", 0.1383, 0.5388, 0.6403], ["Ga", 0.3421, 0.8499, 0.356], ["Ga", 0.9858, 0.5517, 0.6196], ["O", 0.84, 0.7106, 0.8121], ["O", 0.9462, 0.2566, 0.8219], ["O", 0.7133, 0.2567, 0.727], ["Ga", 0.4444, 0.7287, 0.5072], ["Ga", 0.8233, 0.5115, 0.266], ["O", 0.8725, 0.9532, 0.4528], ["Al", 0.0894, 0.7028, 0.2656], ["O", 0.8757, 0.4723, 0.4583], ["Ga", 0.2809, 0.7694, 0.8062], ["O", 0.72, 0.5006, 0.3255], ["O", 0.1428, 0.4186, 0.7529], ["Ga", 0.196, 0.2787, 0.7501], ["O", 0.769, 0.9128, 0.8351], ["Ga", 0.2188, 0.5575, 0.7045], ["O", 0.9979, 0.5175, 0.282], ["O", 0.8076, 0.2016, 0.543], ["O", 0.9451, 0.1307, 0.3694], ["O", 0.0006, 0.2258, 0.6297], ["Ga", 0.2745, 0.5421, 0.3783], ["Al", 0.7771, 0.5892, 0.6823], ["O", 0.9647, 0.7303, 0.7107], ["Al", 0.0652, 0.147, 0.6676], ["Al", 0.6617, 0.602, 0.7889], ["Ga", 0.2961, 0.8692, 0.5874], ["O", 0.4532, 0.8392, 0.4574], ["Al", 0.7346, 0.2752, 0.6633], ["O", 0.5913, 0.5416, 0.6665], ["O", 0.4534, 0.3557, 0.4842], ["O", 0.2214, 0.1293, 0.3553], ["Al", 0.9806, 0.3624, 0.3113], ["Ga", 0.7514, 0.7901, 0.4841], ["O", 0.9318, 0.5032, 0.7858], ["O", 0.1468, 0.0064, 0.4506], ["O", 0.6839, 0.1895, 0.4412], ["O", 0.6613, 0.815, 0.6352], ["O", 0.7169, 0.5185, 0.7441], ["H", 0.359, 0.2007, 0.3096], ["H", 0.9297, 0.2422, 0.2331], ["H", 0.285, 0.9265, 0.2796], ["H", 0.1602, 0.6497, 0.1896], ["H", 0.2245, 0.5614, 0.8585], ["H", 0.9586, 0.7767, 0.9202], ["H", 0.2693, 0.3731, 0.8986], ["H", 0.117, 0.294, 0.8791]]}, "definitions": "The barrier for holes is the channel's valence edge less the insulator's, and that for electrons is the insulator's conduction edge less the channel's. By our own rule, the glass's valence edge passes over one filled level for every 20 anions, which in oxides usually puts it 0.2 to 0.7 eV under the highest, and with nitrogen can put it further. Its conduction edge passes over up to as many empty levels that are spread over fewer than ten atoms.", "run_times": ["r²SCAN and HSE06 on the channel in our DFT code, 2 runs (3 to 12 atoms): 8 to 30 s each on 16 vCPUs (AMD EPYC, Intel Xeon).", "melt, quench and vibrations of the glass with PET-MAD, 6 runs (125 atoms): 1,431 to 3,516 s each on 4 vCPUs (AMD EPYC, Intel Xeon).", "r²SCAN relaxation of the glass in our DFT code, 6 runs (125 atoms): 185 to 654 s each on 16 vCPUs (AMD EPYC, Intel Xeon).", "levels of the glass in our DFT code, once with HSE06 and twice with dielectric-dependent PBE0, 6 runs (125 atoms): 289 to 630 s each on 16 vCPUs (AMD EPYC, Intel Xeon).", "melt and quench of the film with PET-MAD, 16 runs (147 atoms): 2,215 to 3,009 s each on 4 vCPUs (AMD EPYC).", "relaxation of the sheet on the film with PET-MAD and D3, 16 runs (183 atoms): 546 to 911 s each on 4 vCPUs (AMD EPYC).", "r²SCAN+rVV10 relaxation of the stack in our DFT code, 16 runs (183 atoms): 69 to 355 s each on 16 vCPUs (AMD EPYC, Intel Xeon)."]}